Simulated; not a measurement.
{"material": "amorphous Si₉₅Al₅ oxynitride with 23% N", "family": "silicate, aluminate and oxynitride glasses", "design": {"Al": 5, "Mg": 0, "Sr": 0, "La": 0, "Y": 0, "Sc": 0, "Ta": 0, "Ti": 0, "nitrogen": 23}, "nominal_atomic_percent": {"Si": 34.28, "Al": 1.8, "O": 49.22, "N": 14.7}, "method": "A learned potential (a NEP fitted to r²SCAN) cooled 16 melts of about 400 atoms from 4219 K at 7 K/ps in LAMMPS. Anions were kept from pairing in the melts, and any percentage of N in the name is of the anions. The densities and neighbours are the potential's, at 300 K, over the 16 that stayed amorphous. The mean coordination counts the anions around a cation, which lie within 2.4 Å of Al and 2.1 Å of Si, or 0.1 Å more for nitrogen. The neighbours are counted in the same way. The rest are means over small cells, which the potential quenched faster. r²SCAN in the DFT code relaxed the atoms without spin, in a cell whose volume the potential had set, and HSE06 was run on the result. A gap lies between a cell's highest filled and lowest empty levels at Γ, so tail and defect states count. The formation energy is from the elements' crystals and O₂ and N₂ molecules, with no correction. The quench is many orders of magnitude faster than any real melt's, and the glass has no hydrogen or pores, so a deposited film may be denser or lighter. This composition may crystallise, unmix or lose nitrogen when it is really melted.", "check_against_measurements": {"summary": "This method's density was compared with 56 measurements on bulk silicate, aluminate and oxynitride glasses, of which 23 were new after the potential's last refit. It was 4% low on average and 11% low at worst, in the only glass with Ta, and a change between two glasses was off by 3.7% (root mean square). Only one glass had Ti, and every one with nitrogen also had Mg, Sr, Sc, Y or La. The number density is the same quantity over the known mean mass, so it has the same errors. No deposited film was compared, and nor was any gap, formation energy or coordination number.", "properties": {"density": {"bar": "met", "least_change_taken_as_resolved": "8%"}, "number density": {"bar": "met", "least_change_taken_as_resolved": "8%"}}}, "density_g_per_cm3": {"mean": 2.475, "standard_error": 0.007}, "atoms_per_nm3": {"mean": 74.346, "standard_error": 0.211}, "mean_coordination": {"mean": 3.995, "standard_error": 0.002}, "formation_energy_ev_per_atom": {"mean": -2.414, "standard_error": 0.011}, "r2scan_gap_ev": {"mean": 4.045, "standard_error": 0.185}, "hse06_gap_ev": {"mean": 5.025, "standard_error": 0.204}, "each_glass_density_g_per_cm3": [2.487, 2.463, 2.493, 2.433, 2.488, 2.473, 2.479, 2.458, 2.428, 2.46, 2.476, 2.472, 2.463, 2.53, 2.464, 2.532], "neighbours": {"Al": {"O": {"number": 2.913, "distance_angstrom": 1.801}, "N": {"number": 1.087, "distance_angstrom": 1.886}}, "Si": {"O": {"number": 2.773, "distance_angstrom": 1.633}, "N": {"number": 1.222, "distance_angstrom": 1.735}}}, "small_cells": {"asked": 6, "relaxed": 6, "with_hse06": 6, "whose_relaxation_ended_early": 0, "with_crystalline_order": 0}, "run_times": ["a learned potential's quench at 7 K/ps in LAMMPS, 4 melts to a run, 4 runs (399 to 402 atoms): 4,687 to 5,876 s each on 4 vCPUs (AMD EPYC).", "a learned potential's quench of 6 small cells in LAMMPS (80 atoms): 298 s on 4 vCPUs (AMD EPYC).", "r²SCAN relaxation, 6 runs (78 to 80 atoms): 17 to 50 s each on 16 vCPUs (AMD EPYC, Intel Xeon).", "r²SCAN single point, 6 runs (78 to 80 atoms): 5 to 13 s each on 16 vCPUs (AMD EPYC, Intel Xeon).", "HSE06 single point, 6 runs (78 to 80 atoms): 14 to 25 s each on 16 vCPUs (AMD EPYC, Intel Xeon)."]}